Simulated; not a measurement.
{"series": "recombinative desorption, as the top layers change (reaction: H* + H* → H₂(g); crystal: Ge; face: (001)-2×1; cover of the other sites: H; site: the two atoms of one dimer)", "what_changes": "the top layers", "about": "These values are gathered from the members' own records, and the series may have further members that aren't given here. A pair of members is compared in the methods that have both. The methods disagree on it if two put it in opposite orders, each by more than any stated margin, and it's otherwise too close to tell if one is within that margin. Signs are counted likewise. A percentage is null where the mean size is within the margin. Agreement between methods doesn't show that they're right.", "quantities": [{"quantity": "the barrier from the lowest earlier minimum on the surface to the saddle, in eV", "methods_and_checks": ["Plane-wave PAW DFT on slabs in the DFT code, with no zero-point terms. A learned potential proposed the structures, r²SCAN+rVV10 converged them, and any other method is a single point on those. This sort of step missed our check against measurements. Against 6 measured barriers to the desorption of H₂ from Si, Ge and diamond, and of HCl and HBr from Ge, with zero-point terms added and the lowest of our mechanisms for each, r²SCAN+rVV10 was off by 0.33 eV on average (15% of their mean size), and too high in 4. On the same structures the error was 0.34 eV (15%) in HSE06-D3(BJ), 0.43 eV (19%) in rev-vdW-DF2, 0.49 eV (21%) in RPBE. Of 8 differences over 0.3 eV between those cases, r²SCAN+rVV10 had the right sign in 8, and was off by 0.63 eV (39%) on average. Most of the references rest on desorption peaks with an assumed prefactor, and are uncertain by about 15%. The largest misses, on diamond, are each for one mechanism. RPBE has no dispersion term, so can put a state that dispersion binds, as it does a large adsorbed molecule, far too high. The methods' agreement is therefore also counted without it. A value “on a cluster” is a hybrid's on the slab, corrected to the named method on a cluster that is cut from it, and so isn't independent of that hybrid's."], "members": [{"member": "the crystal's own, at the two atoms of one dimer (Ge–H and Ge–H)", "r²SCAN+rVV10": 2.14, "HSE06-D3(BJ)": 2.2, "rev-vdW-DF2": 1.83, "RPBE": 1.91, "ωB97M-V on a cluster": 2.53}, {"member": "with its top layer of Si, at the two atoms of one dimer (Si–H and Si–H)", "r²SCAN+rVV10": 2.64, "HSE06-D3(BJ)": 2.6, "rev-vdW-DF2": 2.42, "RPBE": 2.44, "ωB97M-V on a cluster": 2.84}], "agreement": {"margin": 0.03, "all methods but RPBE and ωB97M-V on a cluster": {"on_each_member's_sign": {"agree": 2, "disagree": 0}, "on_each_pair's_order": {"agree": 1, "disagree": 0}}, "all methods": {"on_each_member's_sign": {"agree": 2, "disagree": 0}, "on_each_pair's_order": {"agree": 1, "disagree": 0}}, "HSE06-D3(BJ) against r²SCAN+rVV10": {"on_each_member's_sign": {"agree": 2, "disagree": 0}, "on_each_pair's_order": {"agree": 1, "disagree": 0}, "mean_difference": 0.01, "mean_absolute_difference_as_percent_of_the_mean_size": 2.1, "mean_absolute_difference_in_changes_between_members_as_percent_of_their_mean_size": 20.0}, "rev-vdW-DF2 against r²SCAN+rVV10": {"on_each_member's_sign": {"agree": 2, "disagree": 0}, "on_each_pair's_order": {"agree": 1, "disagree": 0}, "mean_difference": -0.265, "mean_absolute_difference_as_percent_of_the_mean_size": 11.1, "mean_absolute_difference_in_changes_between_members_as_percent_of_their_mean_size": 18.0}, "RPBE against r²SCAN+rVV10": {"on_each_member's_sign": {"agree": 2, "disagree": 0}, "on_each_pair's_order": {"agree": 1, "disagree": 0}, "mean_difference": -0.215, "mean_absolute_difference_as_percent_of_the_mean_size": 9.0, "mean_absolute_difference_in_changes_between_members_as_percent_of_their_mean_size": 6.0}, "ωB97M-V on a cluster against r²SCAN+rVV10": {"on_each_member's_sign": {"agree": 2, "disagree": 0}, "on_each_pair's_order": {"agree": 1, "disagree": 0}, "mean_difference": 0.295, "mean_absolute_difference_as_percent_of_the_mean_size": 12.3, "mean_absolute_difference_in_changes_between_members_as_percent_of_their_mean_size": 38.0}}}, {"quantity": "the largest rise on the whole way from the reactants to the products, any desorption included, in eV", "methods_and_checks": ["Plane-wave PAW DFT on slabs in the DFT code, with no zero-point terms. A learned potential proposed the structures, r²SCAN+rVV10 converged them, and any other method is a single point on those. This sort of step missed our check against measurements. Against 6 measured barriers to the desorption of H₂ from Si, Ge and diamond, and of HCl and HBr from Ge, with zero-point terms added and the lowest of our mechanisms for each, r²SCAN+rVV10 was off by 0.33 eV on average (15% of their mean size), and too high in 4. On the same structures the error was 0.34 eV (15%) in HSE06-D3(BJ), 0.43 eV (19%) in rev-vdW-DF2, 0.49 eV (21%) in RPBE. Of 8 differences over 0.3 eV between those cases, r²SCAN+rVV10 had the right sign in 8, and was off by 0.63 eV (39%) on average. Most of the references rest on desorption peaks with an assumed prefactor, and are uncertain by about 15%. The largest misses, on diamond, are each for one mechanism. RPBE has no dispersion term, so can put a state that dispersion binds, as it does a large adsorbed molecule, far too high. The methods' agreement is therefore also counted without it. A value “on a cluster” is a hybrid's on the slab, corrected to the named method on a cluster that is cut from it, and so isn't independent of that hybrid's."], "members": [{"member": "the crystal's own, at the two atoms of one dimer (Ge–H and Ge–H)", "r²SCAN+rVV10": 2.14, "HSE06-D3(BJ)": 2.2, "rev-vdW-DF2": 1.83, "RPBE": 1.91, "ωB97M-V on a cluster": 2.53}, {"member": "with its top layer of Si, at the two atoms of one dimer (Si–H and Si–H)", "r²SCAN+rVV10": 2.64, "HSE06-D3(BJ)": 2.6, "rev-vdW-DF2": 2.42, "RPBE": 2.44, "ωB97M-V on a cluster": 2.84}], "agreement": {"margin": 0.03, "all methods but RPBE and ωB97M-V on a cluster": {"on_each_member's_sign": {"agree": 2, "disagree": 0}, "on_each_pair's_order": {"agree": 1, "disagree": 0}}, "all methods": {"on_each_member's_sign": {"agree": 2, "disagree": 0}, "on_each_pair's_order": {"agree": 1, "disagree": 0}}, "HSE06-D3(BJ) against r²SCAN+rVV10": {"on_each_member's_sign": {"agree": 2, "disagree": 0}, "on_each_pair's_order": {"agree": 1, "disagree": 0}, "mean_difference": 0.01, "mean_absolute_difference_as_percent_of_the_mean_size": 2.1, "mean_absolute_difference_in_changes_between_members_as_percent_of_their_mean_size": 20.0}, "rev-vdW-DF2 against r²SCAN+rVV10": {"on_each_member's_sign": {"agree": 2, "disagree": 0}, "on_each_pair's_order": {"agree": 1, "disagree": 0}, "mean_difference": -0.265, "mean_absolute_difference_as_percent_of_the_mean_size": 11.1, "mean_absolute_difference_in_changes_between_members_as_percent_of_their_mean_size": 18.0}, "RPBE against r²SCAN+rVV10": {"on_each_member's_sign": {"agree": 2, "disagree": 0}, "on_each_pair's_order": {"agree": 1, "disagree": 0}, "mean_difference": -0.215, "mean_absolute_difference_as_percent_of_the_mean_size": 9.0, "mean_absolute_difference_in_changes_between_members_as_percent_of_their_mean_size": 6.0}, "ωB97M-V on a cluster against r²SCAN+rVV10": {"on_each_member's_sign": {"agree": 2, "disagree": 0}, "on_each_pair's_order": {"agree": 1, "disagree": 0}, "mean_difference": 0.295, "mean_absolute_difference_as_percent_of_the_mean_size": 12.3, "mean_absolute_difference_in_changes_between_members_as_percent_of_their_mean_size": 38.0}}}, {"quantity": "the reaction energy, in eV", "methods_and_checks": ["Plane-wave PAW DFT on slabs in the DFT code, with no zero-point terms. A learned potential proposed the structures, r²SCAN+rVV10 converged them, and any other method is a single point on those. This sort of step missed our check against measurements. Against 6 measured barriers to the desorption of H₂ from Si, Ge and diamond, and of HCl and HBr from Ge, with zero-point terms added and the lowest of our mechanisms for each, r²SCAN+rVV10 was off by 0.33 eV on average (15% of their mean size), and too high in 4. On the same structures the error was 0.34 eV (15%) in HSE06-D3(BJ), 0.43 eV (19%) in rev-vdW-DF2, 0.49 eV (21%) in RPBE. Of 8 differences over 0.3 eV between those cases, r²SCAN+rVV10 had the right sign in 8, and was off by 0.63 eV (39%) on average. Most of the references rest on desorption peaks with an assumed prefactor, and are uncertain by about 15%. The largest misses, on diamond, are each for one mechanism. RPBE has no dispersion term, so can put a state that dispersion binds, as it does a large adsorbed molecule, far too high. The methods' agreement is therefore also counted without it. A value “on a cluster” is a hybrid's on the slab, corrected to the named method on a cluster that is cut from it, and so isn't independent of that hybrid's."], "members": [{"member": "the crystal's own, at the two atoms of one dimer (Ge–H and Ge–H)", "r²SCAN+rVV10": 1.41, "HSE06-D3(BJ)": 1.4, "rev-vdW-DF2": 0.97, "RPBE": 0.86, "ωB97M-V on a cluster": 1.51}, {"member": "with its top layer of Si, at the two atoms of one dimer (Si–H and Si–H)", "r²SCAN+rVV10": 2.15, "HSE06-D3(BJ)": 2.12, "rev-vdW-DF2": 1.84, "RPBE": 1.75, "ωB97M-V on a cluster": 2.27}], "agreement": {"margin": 0.03, "all methods but RPBE and ωB97M-V on a cluster": {"on_each_member's_sign": {"agree": 2, "disagree": 0}, "on_each_pair's_order": {"agree": 1, "disagree": 0}}, "all methods": {"on_each_member's_sign": {"agree": 2, "disagree": 0}, "on_each_pair's_order": {"agree": 1, "disagree": 0}}, "HSE06-D3(BJ) against r²SCAN+rVV10": {"on_each_member's_sign": {"agree": 2, "disagree": 0}, "on_each_pair's_order": {"agree": 1, "disagree": 0}, "mean_difference": -0.02, "mean_absolute_difference_as_percent_of_the_mean_size": 1.1, "mean_absolute_difference_in_changes_between_members_as_percent_of_their_mean_size": 2.7}, "rev-vdW-DF2 against r²SCAN+rVV10": {"on_each_member's_sign": {"agree": 2, "disagree": 0}, "on_each_pair's_order": {"agree": 1, "disagree": 0}, "mean_difference": -0.375, "mean_absolute_difference_as_percent_of_the_mean_size": 21.1, "mean_absolute_difference_in_changes_between_members_as_percent_of_their_mean_size": 17.6}, "RPBE against r²SCAN+rVV10": {"on_each_member's_sign": {"agree": 2, "disagree": 0}, "on_each_pair's_order": {"agree": 1, "disagree": 0}, "mean_difference": -0.475, "mean_absolute_difference_as_percent_of_the_mean_size": 26.7, "mean_absolute_difference_in_changes_between_members_as_percent_of_their_mean_size": 20.3}, "ωB97M-V on a cluster against r²SCAN+rVV10": {"on_each_member's_sign": {"agree": 2, "disagree": 0}, "on_each_pair's_order": {"agree": 1, "disagree": 0}, "mean_difference": 0.11, "mean_absolute_difference_as_percent_of_the_mean_size": 6.2, "mean_absolute_difference_in_changes_between_members_as_percent_of_their_mean_size": 2.7}}}]}